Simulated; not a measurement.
{"formula": "MgZr(SO4)3", "space_group": "R3c", "property": "band gap under pressure", "method": {"name": "r²SCAN, from cells of slightly less and more volume with the shape and atoms relaxed, at 0 K", "program": "dft", "known_error": "In our tests of r²SCAN on nine mostly stiff crystals without moments, the gap's dE/d ln V was on average 1.0 eV from the measured one and its dE/dP 7 meV per GPa, though a soft crystal's error per GPa can be many times that."}, "notes": ["The remaining notes are on the crystal's structure and ground state.", "The gap in r²SCAN is typically 20 to 30% too narrow, by our tests."], "caution": "Some of these results are doubtful; see the notes after them.", "structure": {"cell": {"a": 8.748, "c": 22.494}, "sites": [["Mg", "6a", 0, 0, -0.001], ["Zr", "6a", 0, 0, 0.2116], ["S", "18b", 0.0112, 0.2922, 0.1026], ["O", "18b", 0.0264, 0.2077, 0.7625], ["O", "18b", 0.0325, 0.2071, 0.0507], ["O", "18b", 0.1548, 0.4639, 0.8232], ["O", "18b", 0.1613, 0.4651, 0.1124]], "relaxed_in": "r²SCAN", "starting_structure": "a calculated one from the Materials Project"}, "values": {"gap_slope_with_pressure_meV_per_GPa": 1.6, "gap_slope_with_log_volume_eV": -0.06, "least_direct_gap_slope_with_log_volume_eV": 0.54, "hydrostatic_bulk_modulus_GPa": 39.0}, "ground_state": {"method": "r²SCAN", "program": "dft", "energy_above_hull_meV_per_atom": 0, "band_gap_eV": 4.77, "magnetic_order": "none"}, "notes_on_the_results": {"notes": ["With 0.5% less and more volume (steps of 0.005 in ln V), and the shape and atoms relaxed, the pressure changes by +0.185 and −0.205 GPa, which is a bulk modulus of 39.0 GPa. Each 1% of volume changes a by −0.08% and c by 1.15%.", "The r²SCAN gap changes by +0.7 meV when squeezed and by 0.0 meV when stretched, so dE/d ln V is −0.06 eV and dE/dP is 1.6 meV per GPa. The two sides differ, so that slope is rough.", "The least direct gap changes by −2.3 meV when squeezed and by +3.1 meV when stretched, so its dE/d ln V is 0.54 eV and its dE/dP is −13.9 meV per GPa.", "The usual steps of 2%, with a looser tolerance on the forces, were set aside, since their pressures changed unevenly. That may be the crystal's own response, in which case these results hold only for small changes of volume, or it may be numerical, as where a run ends in a higher electronic state. Even at the small step the two sides' moduli differ by about a tenth or more, so their mean is rough.", "Its elastic constants didn't settle whether the structure is mechanically stable, and these results are for it with its symmetry kept.", "A slope of under 1 eV in the volume is within the method's error, so even its sign is unsure.", "The three cells that give the values were all relaxed in the DFT code. The run times, inputs and messages also cover those of the larger steps."]}, "run_times": {"this_property": ["r²SCAN relaxation in a fixed cell, 5 runs (34 atoms, 108 k-points): from 31 s (4 steps) to 47 s (6 steps) on 16 vCPUs (AMD EPYC), summing to 3.3 min.", "r²SCAN single point with band energies, 3 runs (34 atoms, bands at 24 k-points): from 14 s to 16 s (both of those: 25 k-points) on 16 vCPUs (AMD EPYC), summing to 45 s.", "r²SCAN relaxation in a fixed cell, 5 runs (34 atoms, 108 k-points): from 1.7 min (4 steps) to 2.8 min (5 steps) on 4 vCPUs (Intel Xeon), summing to 12 min.", "r²SCAN single point with band energies, 3 runs (34 atoms, 25 k-points, bands at 24 k-points): 43 to 61 s each on 4 vCPUs (Intel Xeon), summing to 2.5 min.", "Together these used 2.0 vCPU-hours."]}}